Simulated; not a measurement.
{"formula": "CuMg3O4", "space_group": "Cmmm", "property": "thermal expansion", "method": {"name": "harmonic phonons by finite displacements in r²SCAN", "program": "Our DFT code for the forces and phonopy 4.13 for the interpolation, with our own scripts for the force constants and sums", "known_error": "In our tests of r²SCAN, 11 of 136 crystals with a measured structure had an imaginary mode, and in 7 crystals whose lowest mode was at 20i to 73i cm⁻¹, VASP's lay within 9 cm⁻¹ of it."}, "notes": ["Wavevectors q are in the reciprocal axes of the conventional cell.", "The remaining notes are on the crystal's structure and ground state.", "r²SCAN can choose the wrong magnetic order, or give one to a crystal that really has none."], "caution": "Some of these results are doubtful; see the notes after them.", "values": {"mean_linear_expansion_at_300_K_1e-6_per_K": null}, "structure": {"cell": {"a": 6.068, "b": 8.168, "c": 3.023}, "sites": [["Cu", "2a", 0, 0, 0], ["Mg", "2b", 0.5, 0, 0], ["Mg", "4f", 0.25, 0.25, 0.5], ["O", "4h", 0.267, 0, 0.5], ["O", "4i", 0, 0.2416, 0]], "relaxed_in": "r²SCAN", "starting_structure": "a calculated one from the Alexandria database"}, "ground_state": {"method": "r²SCAN", "program": "our DFT code", "energy_above_hull_meV_per_atom": 64, "magnetic_order": "antiferromagnetic"}, "notes_on_the_results": {"notes": ["No expansion was calculated, since the quasi-harmonic approximation needs every phonon to be real.", "There are imaginary modes at 1 of the 8 wavevectors that were calculated. The lowest calculated mode is 117i cm⁻¹ at q = (1/2, 1/2, 0). It has 74% of its kinetic energy on O and 26% on Mg, and moves the atoms mostly along c. O moves furthest. So the crystal would distort at 0 K, unless zero-point motion prevents it. Heat can make such a structure stable, which harmonic phonons can't show.", "The remaining notes are on the crystal's structure and ground state.", "Another structure of this formula, one from the Materials Project in space group Pm-3m, lies 33 meV per atom below the crystal.", "Without a U, the gap in r²SCAN of a compound with moments on an open d shell can be several times too narrow."]}, "run_times": {"this_property": ["Our DFT code, r²SCAN single point, 55 runs (spin-polarised): from 17 s (16 atoms, 384 k-points) to 3.5 min (64 atoms, 96 k-points) on 16 vCPUs, summing to 74 min.", "Our DFT code, PBEsol+U single point, 5 runs (16 atoms, spin-polarised): from 6 s (36 k-points, light settings) to 17 s (264 k-points) on 4 vCPUs (AMD EPYC), summing to 49 s.", "Our DFT code, PBEsol+U search for the lowest filling of the orbitals, 2 runs (16 atoms, 20 k-points, spin-polarised, light settings): 6 to 25 s each on 4 vCPUs (AMD EPYC).", "Our DFT code, PBEsol+U relaxation (16 atoms, 60 k-points, spin-polarised, 6 steps): 18 s on 4 vCPUs (AMD EPYC).", "Our DFT code, PBEsol+U single point with band energies (16 atoms, 264 k-points, bands at 103 k-points, spin-polarised): 9 s on 16 vCPUs (AMD EPYC).", "Our DFT code, PBEsol+U single point with band energies, 2 runs (16 atoms, 264 k-points, spin-polarised): 13 s (bands at 16 k-points) and 17 s (bands at 13 k-points) on 4 vCPUs (AMD EPYC).", "Our DFT code, PBEsol+U DFPT permittivity and Born charges with their ground state (16 atoms, 144 k-points, 576-point k-mesh for the field's response in a reduced basis, spin-polarised): 2.9 min on 16 vCPUs (AMD EPYC).", "phonopy, phonon spectrum and thermal properties from given force constants (8 atoms): 3 s on 4 vCPUs (Intel Xeon).", "phonopy, phonon density of states from given force constants (8 atoms): 2 s on 4 vCPUs (Intel Xeon).", "Together these used 21 vCPU-hours."]}}